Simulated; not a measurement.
{"material": "amorphous SiO₂/largely crystalline HfO₂ with an oxide layer of 50% Ag and 50% Lu, at 10.9×10¹⁴ cations/cm²", "family": "thinner and thicker dipole layers between amorphous silica and largely crystalline hafnia", "design": {"dopant": "Lu", "codopant": "Ag", "share": 50, "cations": 12}, "added_cations_1e14_per_cm2": {"Ag": 5.44, "Lu": 5.44}, "method": "Learned potentials made this structure. NEP89 quenched the two films, and PET-MAD relaxed them, and then, with every mass set to 25 u, melted the middle of the stack at 5000 K, held it at 3200 K for 4.5 ps, cooled it to 1400 K in 9 ps and then to 100 K, and relaxed it. r²SCAN at 500 eV (PAW, Γ point, dipole correction) then relaxed it for up to 12 steps, towards 0.12 eV/Å. Atoms tagged 0 stayed where the potentials put them, and those tagged 2 moved as one body. The undoped stacks' and crystalline oxides' values were calculated beforehand in the DFT code, with the same PAW files. A threshold shift is the vacuum step of a blank, which is the same stack with a layer of HfO₂, less this stack's. The blank's layer has as many cations as this one. What HSE06 adds to the blank is taken from a blank with eight. No cell was tested for whether bonds still join the silica to the hafnia.", "check_against_measurements": "At this dose the method failed its check. With La, Al and Y, mean shifts from the blank were 0.37 V off, where predicting no shift gives 0.29, though the three came out in the measured order. From the stack with no layer, which wasn't the check's zero, they were 0.20 V off. The measured values were interpolated or scaled from other doses, and the other elements and quantities are unchecked at this one. No measured shift was compared for Ag. No measured shift was compared for Lu.", "limits": "There is no silicon channel, gate metal or fixed charge, and the layer was put at the interface by hand. The potentials have no explicit long-range electrostatics. PET-MAD's energies favour large dipoles more than r²SCAN's do, so it probably exaggerates differences between layers. The slab's free faces can set its gap. The melt's height is fixed by an assumed volume for each oxide, which the added thickness mostly repeats.", "note": "This is one small glass. Its step scatters from glass to glass by 0.6 to 1.2 V, depending on the layer, so only the mean of many is a prediction. A state's shares are as the DFT code divides it among the atoms, and another division would give other shares.", "zero_of_the_shifts": "The blank only adds HfO₂ to HfO₂, which should shift nothing, yet its vacuum step lies 0.41 ± 0.05 V from that of the stack with no layer, for an unknown cause. So the zero of these shifts is unsure by about that much, and those from the blank were mostly more negative than the measured ones.", "threshold_shift_of_all_cells_V": {"mean": -1.001, "standard_error": 0.092, "cells": 122, "mean_from_the_stack_with_no_layer": -0.573}, "r2SCAN": {"vacuum_step_hafnia_less_silica_eV": -0.995, "slab_gap_eV": 2.301, "highest_filled_state_shares": {"O": 0.52, "Si": 0.0, "Hf": 0.02, "Ag": 0.43, "Lu": 0.03}, "lowest_empty_state_shares": {"O": 0.38, "Si": 0.01, "Hf": 0.02, "Ag": 0.55, "Lu": 0.04}, "threshold_shift_V": -0.722, "largest_force_left_eV_per_angstrom": 0.081, "dopants": {"Ag": {"effective_coordination_number": 3.58, "oxygen_bond_angstrom": 2.354, "share_of_its_oxygens_on_Si": 0.32, "share_of_its_oxygens_on_Hf": 0.63}, "Lu": {"effective_coordination_number": 5.16, "oxygen_bond_angstrom": 2.209, "share_of_its_oxygens_on_Si": 0.29, "share_of_its_oxygens_on_Hf": 0.62}}, "Si_O_Si_bridges": 44, "oxygens_on_one_Si": 8, "O_O_bonds": 0}, "structure_from_the_learned_potentials": {"cell_angstrom": [10.5, 10.5, 30.0], "elements": "O O Si O O O O O O Si Si Si Si O O Si O Si O O O Si Si O O Si O O Si O O O O Si O Si Si O O Si O O O O O O O O Si O O O Si O O O O Si Si Si Si O Si Si O O O O O Si O O Hf O O Hf O Hf Hf O O O Hf Hf O O Hf O Hf O Hf O O O Hf O Hf O O O O O Hf O O O O O O O O O O O O O O O O Hf O O Hf Hf O O O Hf O O Hf Hf O O O Hf O O Hf Hf O Hf Hf Hf Ag Lu O Lu O O Lu O Ag O O O Lu Lu O Ag O Ag Ag O Lu O O Ag", "tags": "110010010100100011101110111010101001111001101001011001010110000100111010212121212121211122222212111112212222111211112111111211222211222212212122111111111111111111111111", "positions_angstrom": [[1.325, 2.609, 10.693], [4.504, 8.269, 10.045], [0.344, 5.976, 6.301], [9.718, 9.804, 5.489], [5.151, 4.06, 10.858], [4.152, 6.838, 7.988], [7.251, 0.693, 5.374], [0.251, 8.85, 12.119], [0.529, 8.757, 7.608], [6.259, 0.732, 11.063], [0.458, 9.596, 8.98], [3.5, 6.407, 6.561], [7.048, 7.517, 12.679], [6.832, 5.11, 6.851], [0.654, 3.058, 8.032], [5.507, 4.121, 6.719], [6.896, 10.316, 9.87], [9.486, 8.338, 11.209], [7.917, 5.635, 9.235], [6.113, 8.684, 7.993], [5.121, 1.616, 10.257], [5.566, 3.07, 9.677], [8.344, 5.664, 10.79], [4.323, 5.068, 6.104], [2.889, 8.264, 12.11], [1.763, 9.307, 11.588], [3.83, 6.024, 11.577], [5.189, 3.599, 8.227], [0.477, 2.115, 9.375], [5.562, 2.706, 5.847], [7.512, 7.366, 14.175], [8.28, 10.356, 7.577], [7.494, 1.689, 11.664], [6.818, 10.139, 8.26], [4.544, 0.043, 5.457], [4.29, 4.573, 12.113], [1.388, 3.238, 12.278], [5.605, 0.078, 12.358], [9.625, 9.141, 9.807], [5.759, 1.071, 6.011], [3.595, 9.379, 7.608], [5.432, 7.888, 12.545], [7.168, 3.03, 9.528], [9.48, 6.137, 7.23], [4.926, 2.81, 15.11], [8.721, 3.647, 7.581], [3.735, 7.748, 5.599], [1.71, 9.25, 9.971], [0.486, 8.895, 5.974], [9.484, 2.029, 9.972], [9.567, 6.722, 10.977], [1.92, 6.02, 6.778], [4.563, 8.34, 8.412], [8.649, 4.151, 11.36], [1.916, 9.595, 5.529], [7.131, 6.21, 11.704], [0.292, 7.362, 5.404], [4.208, 7.578, 11.48], [6.003, 3.962, 14.664], [8.717, 0.44, 6.105], [3.476, 9.358, 5.979], [0.119, 4.393, 5.822], [10.071, 3.192, 6.816], [8.242, 2.726, 10.667], [9.642, 1.796, 6.104], [0.574, 0.648, 8.604], [5.243, 4.722, 13.423], [3.028, 3.571, 12.431], [6.028, 4.728, 16.168], [8.234, 5.179, 7.718], [8.067, 8.63, 11.952], [5.866, 0.78, 7.607], [6.614, 5.903, 23.1], [9.444, 5.563, 15.603], [4.866, 7.017, 22.809], [8.831, 0.88, 16.744], [6.613, 4.53, 24.572], [4.654, 4.373, 20.469], [1.367, 3.24, 24.2], [6.981, 1.817, 16.945], [3.116, 4.531, 24.571], [10.017, 3.25, 20.649], [8.366, 8.49, 24.196], [3.147, 1.52, 19.279], [1.368, 9.745, 22.613], [3.333, 1.896, 17.246], [8.509, 4.48, 20.465], [0.798, 2.272, 13.531], [3.114, 5.903, 23.097], [3.115, 9.78, 24.572], [10.115, 0.657, 23.096], [10.115, 4.533, 24.573], [3.116, 2.09, 24.626], [6.616, 7.34, 24.625], [1.191, 9.696, 20.481], [1.367, 4.494, 22.616], [10.279, 6.926, 19.151], [10.064, 8.052, 17.504], [3.127, 5.632, 20.891], [7.664, 3.286, 19.058], [8.285, 9.954, 15.558], [8.364, 4.495, 22.617], [8.366, 3.239, 24.199], [10.159, 0.436, 21.003], [10.116, 2.092, 24.624], [3.114, 7.339, 24.622], [4.866, 1.768, 22.809], [10.116, 7.342, 24.624], [1.49, 2.725, 18.915], [0.339, 0.65, 16.32], [9.817, 8.514, 20.319], [8.364, 9.744, 22.612], [8.66, 5.669, 18.675], [4.386, 5.186, 18.536], [6.684, 0.681, 20.89], [6.87, 8.631, 20.326], [8.365, 7.019, 22.808], [2.655, 7.395, 17.055], [6.534, 5.206, 20.918], [6.605, 1.591, 18.905], [0.456, 8.678, 14.986], [10.089, 5.795, 20.963], [4.292, 3.686, 16.971], [6.615, 0.654, 23.099], [9.562, 2.871, 16.309], [3.12, 0.141, 20.934], [10.115, 9.783, 24.565], [1.366, 8.49, 24.196], [4.865, 9.741, 22.615], [1.367, 1.771, 22.809], [8.416, 9.894, 20.497], [1.279, 4.09, 20.457], [4.866, 4.492, 22.614], [6.616, 2.09, 24.625], [6.616, 9.781, 24.571], [4.866, 8.487, 24.198], [8.344, 0.339, 18.654], [8.365, 1.77, 22.808], [3.115, 0.654, 23.1], [3.022, 6.703, 18.835], [1.365, 7.02, 22.807], [5.077, 9.524, 20.473], [10.114, 5.905, 23.1], [4.866, 3.239, 24.198], [4.889, 0.533, 16.056], [1.264, 2.587, 16.872], [4.348, 7.961, 19.61], [9.161, 7.834, 15.524], [4.956, 2.839, 19.019], [1.748, 0.02, 18.747], [9.649, 3.985, 14.141], [2.06, 0.173, 12.334], [6.89, 10.333, 14.033], [3.12, 3.003, 20.779], [1.24, 5.465, 18.905], [1.592, 7.933, 19.632], [8.084, 4.308, 16.979], [1.025, 0.085, 14.215], [4.94, 0.266, 18.902], [3.985, 1.417, 13.34], [0.521, 4.546, 12.595], [6.564, 6.762, 19.108], [1.128, 5.941, 16.044], [2.767, 10.191, 15.366], [1.494, 9.166, 16.901], [7.553, 3.647, 14.386], [2.558, 4.226, 16.328], [4.163, 9.078, 14.176]]}, "structure_after_r2SCAN": {"cell_angstrom": [10.5, 10.5, 30.0], "elements": "O O Si O O O O O O Si Si Si Si O O Si O Si O O O Si Si O O Si O O Si O O O O Si O Si Si O O Si O O O O O O O O Si O O O Si O O O O Si Si Si Si O Si Si O O O O O Si O O Hf O O Hf O Hf Hf O O O Hf Hf O O Hf O Hf O Hf O O O Hf O Hf O O O O O Hf O O O O O O O O O O O O O O O O Hf O O Hf Hf O O O Hf O O Hf Hf O O O Hf O O Hf Hf O Hf Hf Hf Ag Lu O Lu O O Lu O Ag O O O Lu Lu O Ag O Ag Ag O Lu O O Ag", "tags": "110010010100100011101110111010101001111001101001011001010110000100111010212121212121211122222212111112212222111211112111111211222211222212212122111111111111111111111111", "positions_angstrom": [[1.444, 2.653, 10.587], [4.486, 8.354, 10.028], [0.344, 5.976, 6.301], [9.718, 9.804, 5.489], [5.295, 4.103, 10.828], [4.152, 6.838, 7.988], [7.251, 0.693, 5.374], [0.25, 8.878, 12.046], [0.529, 8.757, 7.608], [6.245, 0.744, 11.032], [0.458, 9.596, 8.98], [3.5, 6.407, 6.561], [7.021, 7.556, 12.641], [6.832, 5.11, 6.851], [0.654, 3.058, 8.032], [5.507, 4.121, 6.719], [6.906, 10.327, 9.86], [9.476, 8.355, 11.166], [7.904, 5.626, 9.232], [6.113, 8.684, 7.993], [5.126, 1.644, 10.226], [5.622, 3.075, 9.655], [8.355, 5.678, 10.776], [4.323, 5.068, 6.104], [2.869, 8.262, 12.097], [1.773, 9.295, 11.516], [3.829, 6.058, 11.375], [5.189, 3.599, 8.227], [0.516, 2.114, 9.363], [5.562, 2.706, 5.847], [7.419, 7.478, 14.158], [8.28, 10.356, 7.577], [7.484, 1.693, 11.649], [6.818, 10.139, 8.26], [4.544, 0.043, 5.457], [4.345, 4.662, 11.99], [1.496, 3.35, 12.12], [5.558, 0.054, 12.282], [9.603, 9.164, 9.771], [5.759, 1.071, 6.011], [3.595, 9.379, 7.608], [5.414, 7.889, 12.483], [7.223, 2.984, 9.486], [9.48, 6.137, 7.23], [5.055, 2.922, 14.864], [8.721, 3.647, 7.581], [3.735, 7.748, 5.599], [1.716, 9.167, 9.907], [0.486, 8.895, 5.974], [9.559, 2.033, 10.056], [9.576, 6.74, 10.932], [1.92, 6.02, 6.778], [4.563, 8.34, 8.412], [8.671, 4.16, 11.345], [1.916, 9.595, 5.529], [7.169, 6.227, 11.708], [0.292, 7.362, 5.404], [4.188, 7.617, 11.431], [6.089, 4.107, 14.431], [8.717, 0.44, 6.105], [3.476, 9.358, 5.979], [0.119, 4.393, 5.822], [10.071, 3.192, 6.816], [8.265, 2.717, 10.663], [9.642, 1.796, 6.104], [0.574, 0.648, 8.604], [5.255, 4.937, 13.299], [3.127, 3.626, 12.316], [6.13, 4.882, 15.914], [8.234, 5.179, 7.718], [8.063, 8.643, 11.913], [5.866, 0.78, 7.607], [6.701, 6.051, 22.723], [9.522, 5.732, 15.269], [4.952, 7.164, 22.432], [8.953, 1.065, 16.425], [6.7, 4.678, 24.195], [4.747, 4.538, 20.115], [1.454, 3.387, 23.823], [7.146, 2.065, 16.621], [3.203, 4.678, 24.194], [10.093, 3.418, 20.266], [8.453, 8.637, 23.819], [3.208, 1.69, 18.927], [1.455, 9.892, 22.236], [3.419, 2.063, 16.907], [8.582, 4.653, 20.107], [0.867, 2.433, 13.379], [3.201, 6.051, 22.72], [3.202, 9.928, 24.195], [10.202, 0.804, 22.719], [10.202, 4.68, 24.196], [3.202, 2.237, 24.25], [6.702, 7.487, 24.248], [1.276, 9.837, 20.128], [1.454, 4.642, 22.239], [10.374, 7.065, 18.817], [10.128, 8.227, 17.213], [3.212, 5.79, 20.523], [7.714, 3.457, 18.75], [8.455, 10.123, 15.242], [8.45, 4.642, 22.24], [8.453, 3.387, 23.823], [10.248, 0.582, 20.63], [10.202, 2.239, 24.247], [3.201, 7.486, 24.246], [4.952, 1.916, 22.432], [10.202, 7.49, 24.247], [1.561, 2.895, 18.523], [0.437, 0.805, 16.073], [9.91, 8.658, 19.979], [8.451, 9.892, 22.235], [8.763, 5.816, 18.315], [4.508, 5.362, 18.199], [6.774, 0.835, 20.518], [6.95, 8.789, 19.927], [8.452, 7.166, 22.431], [2.804, 7.567, 16.685], [6.613, 5.413, 20.553], [6.699, 1.745, 18.555], [0.54, 8.779, 14.739], [10.186, 5.949, 20.6], [4.403, 3.847, 16.679], [6.702, 0.801, 22.722], [9.679, 3.044, 15.943], [3.22, 0.307, 20.571], [10.202, 9.93, 24.189], [1.453, 8.637, 23.819], [4.952, 9.889, 22.238], [1.454, 1.918, 22.432], [8.509, 10.032, 20.124], [1.356, 4.248, 20.08], [4.953, 4.64, 22.237], [6.703, 2.237, 24.248], [6.703, 9.928, 24.194], [4.953, 8.635, 23.821], [8.43, 0.492, 18.301], [8.452, 1.918, 22.431], [3.202, 0.801, 22.723], [3.114, 6.855, 18.462], [1.452, 7.167, 22.43], [5.161, 9.688, 20.09], [10.201, 6.052, 22.723], [4.953, 3.386, 23.821], [4.951, 0.581, 15.893], [1.382, 2.78, 16.46], [4.407, 8.134, 19.262], [9.239, 7.964, 15.284], [5.046, 2.989, 18.699], [1.842, 0.176, 18.417], [9.717, 4.143, 13.844], [2.067, 0.222, 12.126], [6.868, 10.411, 13.926], [3.183, 3.173, 20.41], [1.34, 5.624, 18.523], [1.677, 8.088, 19.246], [8.171, 4.421, 16.665], [1.001, 0.208, 13.977], [5.038, 0.422, 18.503], [3.977, 1.435, 13.294], [0.658, 4.688, 12.339], [6.643, 6.947, 18.617], [1.262, 6.071, 15.593], [2.77, 10.358, 15.085], [1.57, 9.3, 16.634], [7.624, 3.802, 14.113], [2.711, 4.428, 15.989], [4.216, 9.032, 14.194]]}, "run_times": ["melt and quench of 2 cells with the learned potential PET-MAD, 64 runs (168 atoms): 2,308 to 5,326 s each on 4 vCPUs (AMD EPYC, Intel Xeon).", "r²SCAN relaxation, 125 runs (168 atoms): 147 to 1,434 s each on 16 vCPUs (AMD EPYC, Intel Xeon).", "HSE06 single point, 4 runs (168 atoms): 546 to 1,213 s each on 16 vCPUs (AMD EPYC, Intel Xeon)."]}